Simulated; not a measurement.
{"what": "One F atom of 5 eV hits Si(100)-(2×1), with one Cl on each dimer atom, along the normal, as an ion from a plasma would", "aimed_at": "a point 0.1 Å from the highest Si atom", "series": "Other records change one of the energy, the projectile, the angle, the aim and the surface.", "method": "Born–Oppenheimer dynamics on r²SCAN forces from plane-wave PAW DFT in VASP, at a cutoff of 400 eV, with the PAW files Si_GW, H_GW, Cl_h and F_GW_new, the Γ point, Gaussian smearing of 0.08 eV and no dipole correction. Our script moved the atoms by velocity Verlet, with a varying time step. The slab was relaxed in r²SCAN, to forces of 0.03 eV/Å, and starts at rest, with no thermal or zero-point motion. The F arrives as a neutral atom with 5 eV far from the surface, and stands for an ion that has been neutralised on its way in. It starts spin-polarised, and the total spin is free to change. The atoms at the slab's back are on weak springs, with friction and a mass of at least 16 daltons, so that they take up the shock as a deep solid would. Atoms over 6.1 Å to the side of the first contact have a weaker friction, which takes up what would have spread sideways, unless the projectile has touched them or they're off their sites. Spin-polarised states are tried as atoms come loose. They're also tried every 70 steps while a bond is broken. From 339 fs on, up to 32 more trials come every four steps while a recoil of B, C, N, O, S, Se, Mo or W that has been torn from its bonds has no moment, or has come back with a high spin (when a lower one is tried), and up to 20 of them every ten steps while a bond is broken and there's no spin. A torn recoil counts as loose. If a trial's state is lower, and the atom or group that gains the moment is loose, that gets the difference back as motion, having been pulled back by too high a state. Otherwise the difference is lost. Whatever comes clear of the slab is taken out of the cell, and its energy is corrected for the rest of its way by calculating it and the slab apart. The run ends 60 fs after the last atom had 1 eV or was on its way out, or at a limit of time or steps. It goes on for up to 510 fs after the hardest collision while a halogen, or a projectile heavier than He, is driven in and most of the energy is potential, since it may then rebound. If a bond has changed, an atom other than H is over 2 Å from its place, or the slab has gained or lost an atom, it's then relaxed with its back held, which is a sudden quench. In the energy's account and the table of steps, what can't get away counts as it was when taken out.", "surface": "The slab was cut from the bulk crystal, with 7 atomic layers and an H-capped back. The lowest 2 layers and their H are held. For this impact it was repeated sideways, to 2 times the area and thickened by 2.7 Å of its crystal. The cell is Si₁₄₄Cl₁₆H₃₂, over 236 Å², and 13.6 Å thick. Here only 64 atoms count as its back, and the rest are free.", "known_errors": "This is one trajectory, and no yield or mean. The first collision changes smoothly with the aim and the energy, but what leaves and what damage stays can change wholly with a shift of a few tenths of an Å, as a real surface's vibrations would bring. The surface is undamaged, where one under a plasma is soon disordered. The electrons stay in their ground state, so an ion's neutralisation energy and any heating of the electrons are left out. Along the part of its path that lies no more than 1 Å outside the slab, Lindhard and Scharff's formula puts the projectile's loss to them at 0.2 eV (4% of its energy), which is only a rough guide for so slow an atom. The usual cells' sizes and frictions were tested with the learned potential NEP89 and a ZBL repulsion, on 780 impacts of Ar at 25 to 75 eV on 13 surfaces, against cells of about 800 to 1,500 atoms, which for the amorphous ones were wider but no deeper. The projectile's fate was the same in 97%, and the energy that it kept differed by a mean 0.4% of the impact's. Where either cell lost an atom off its top, both lost as many in about 70%. The counts of broken bonds differed by 28% of their mean. This sort of impact hasn't been checked against measurements.", "doubts": ["Some of these results are doubtful; see the notes after them."], "depths": "Depths count down from the host's top, which is the highest atom of its own elements in the slab at rest, outside any loose molecule, and are negative above that. Bonds are judged by distance.", "first_atoms_near_the_line_of_flight_in_r²SCAN": [{"atom": "Cl", "depth_Å": -1.93, "off_the_line_by_Å": 0.75, "bonded_to": "1 Si", "its_shortest_bond_Å": 2.06, "Bader_charge_e": -0.73}, {"atom": "Si", "depth_Å": 0.0, "off_the_line_by_Å": 0.1, "bonded_to": "3 Si and 1 Cl", "its_shortest_bond_Å": 2.06, "Bader_charge_e": 0.68}, {"atom": "Si", "depth_Å": 1.21, "off_the_line_by_Å": 1.95, "bonded_to": "4 Si", "its_shortest_bond_Å": 2.35}, {"atom": "Si", "depth_Å": 4.02, "off_the_line_by_Å": 1.18, "bonded_to": "4 Si", "its_shortest_bond_Å": 2.33}], "outcome_in_r²SCAN": "The F is reflected, but lacks 0.37 eV along the normal to get away, and so would fall back and probably bond, which wasn't followed. Nothing else leaves within 672 fs. No bond is left broken or new.", "the_trajectory_in_r²SCAN": {"fs": 672, "steps": 248, "the_projectile's_greatest_depth_Å": -2.55, "its_closest_approaches_Å": {"Cl": 1.46, "Si": 2.69}, "what_came_clear": [{"what": "F", "through": "the top", "clear_after_fs": 612, "lacks_along_the_normal_to_get_away_eV": 0.37, "kinetic_energy_sideways_eV": 0.06, "cost_of_the_rest_of_its_way_when_taken_out_eV": 0.38}], "greatest_kinetic_energy_of_one_of_the_slab's_atoms_eV": {"Si": {"in_the_trajectory": 0.45, "from_a_head-on_collision_of_two_free_atoms": 4.81}, "Cl": {"in_the_trajectory": 2.66, "from_a_head-on_collision_of_two_free_atoms": 4.54}}, "where_the_energy_is_at_the_end_eV": {"the_motion_of_all_that_left": 0.08, "the_motion_of_all_that_stayed": 1.25, "potential_energy": 2.19, "taken_up_by_friction": 1.84, "lost_by_the_total's_error": -0.36}, "some_steps": {"columns": ["fs", "the projectile's depth, Å", "its kinetic energy, eV", "its nearest atom, Å", "the slab's kinetic energy, eV", "the potential energy, eV"], "rows": [[1.2, -5.05, 5.37, "Cl 3.21", 0.0, -0.37], [9.7, -4.42, 5.46, "Cl 2.60", 0.0, -0.43], [18.2, -3.79, 5.36, "Cl 2.01", 0.0, -0.32], [27.3, -3.17, 3.16, "Cl 1.51", 0.21, 1.68], [30.7, -3.01, 2.05, "Cl 1.46", 0.72, 2.29], [40.9, -2.78, 2.27, "Cl 1.89", 2.7, 0.05], [53.9, -2.65, 2.29, "Cl 2.14", 2.85, -0.08], [71.0, -2.55, 0.52, "Cl 1.69", 3.01, 1.54], [169.0, -3.1, 0.22, "Cl 2.63", 0.94, 3.91], [292.2, -3.35, 0.06, "Cl 2.26", 3.96, 0.98], [459.5, -3.77, 0.07, "Cl 2.21", 2.37, 2.12], [585.5, -4.57, 0.08, "Cl 3.23", 2.69, 1.04], [627.5, null, null, null, 1.95, 1.64], [669.5, null, null, null, 1.23, 2.22]]}}, "the_hardest_collision": {"about": "The step with the greatest force on the projectile, before anything had left. Its potential energy counts from the slab at rest and the projectile far away, and is a single point in each method on r²SCAN's structures. ", "fs": 30.7, "depth_Å": -3.01, "nearest_atom": "Cl", "distance_Å": 1.46, "r²SCAN_force_eV_per_Å": 11.6, "the_projectile's_kinetic_energy_eV": 2.05, "potential_energy_eV": {"r²SCAN": 2.3, "r²SCAN+rVV10": 2.23, "PBEsol": 1.5, "RPBE": 2.36}, "the_methods'_spread": "0.86 eV, which is 17% of the impact's energy"}, "starting_structure": {"about": "36 atoms at and beneath the first contact, relaxed in r²SCAN. All places are in Cartesian Å, with x and y from the aim, and z from the host's top. The line of flight crosses x = y = 0 at z = 0.00.", "cell": [[10.872, 10.872, 0.0], [-10.872, 10.872, 0.0], [0.0, 0.0, 27.6]], "r²SCAN_gap_on_these_k-points_eV": 1.22, "atoms": ["Cl 2.11 -2.23 1.94", "Cl -3.33 3.20 1.94", "Cl 4.82 0.48 1.94", "Cl -0.61 -4.95 1.94", "Cl -0.59 0.46 1.93", "Cl 2.13 3.18 1.93", "Cl -3.31 -2.25 1.93", "Si 1.62 -1.74 0.00", "Si 4.33 0.97 0.00", "Si -1.10 -4.46 0.00", "Si -3.82 3.69 0.00", "Si -0.09 -0.03 0.00", "Si 2.62 2.68 0.00", "Si -2.81 -2.75 0.00", "Si 3.41 -0.82 -1.21", "Si 0.69 -3.54 -1.21", "Si -2.02 4.61 -1.21", "Si -4.74 1.90 -1.21", "Si 0.83 1.76 -1.21", "Si -1.89 -0.96 -1.21", "Si 3.55 4.48 -1.21", "Si -4.61 -3.67 -1.21", "Si -0.60 3.19 -2.45", "Si -3.32 0.47 -2.45", "Si 4.84 -2.25 -2.45", "Si 2.12 -4.96 -2.45", "Si 2.12 0.47 -2.69", "Si -0.59 -2.25 -2.69", "Si -1.96 1.83 -3.84", "Si 0.76 4.54 -3.84", "Si -4.67 -0.89 -3.84", "Si 0.77 -0.89 -4.02", "Si 3.48 1.82 -4.02", "Si -1.95 -3.61 -4.02", "Si -0.62 0.49 -5.29", "Si 2.15 -2.28 -5.29"]}, "notes_on_the_results": {"doubts": ["The total energy rose by up to 0.36 eV (7% of the impact's energy).", "The F that was too slow to get away was taken out all the same, so the slab afterwards lacks it."]}, "run_times": ["r²SCAN relaxation in VASP (192 atoms): 1,309 s on 32 vCPUs (AMD EPYC).", "single points of a free atom or molecule in VASP, in several spin states (r²SCAN) (1 atoms): 80 s on 16 vCPUs (AMD EPYC).", "a leg of a r²SCAN trajectory in VASP, 19 runs (193 atoms): 4,231 to 13,285 s each on 32 vCPUs (AMD EPYC, Intel Xeon).", "single points in VASP (r²SCAN, r²SCAN+rVV10, PBEsol, RPBE), 2 runs (192 to 193 atoms): 635 to 2,292 s each on 32 vCPUs (AMD EPYC).", "single points of a free atom or molecule in VASP, in several spin states (r²SCAN, r²SCAN+rVV10, PBEsol, RPBE) (1 atoms): 267 s on 16 vCPUs (AMD EPYC).", "r²SCAN single point in VASP, with Bader's charges by critic2 (192 atoms): 836 s on 32 vCPUs (Intel Xeon)."]}